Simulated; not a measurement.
{"material": "WB₂ on Ge(111)", "family": "metallic compounds on silicon and germanium", "design": {"semiconductor": "Ge", "face": "(111)", "contact": "WB2"}, "name": "WB₂ on Ge(111)", "semiconductor": "Ge", "semiconductor_face": "(111)", "contact": "WB2", "contact_structure": "relaxed from COD 1510852", "contact_space_group": "P6_3/mmc", "spin": "none, so any magnetic order is left out", "terminating_element": null, "segregated_element": null, "method": "Periodic cells of alternating semiconductor and contact, each with two interfaces and its own orientation of the contact, which takes the strain. The learned potential PET-MAD chose each cell's endings and arrangement. Our DFT code then relaxed all but the semiconductor's middle in r²SCAN (PAW, 480 eV). A barrier joins r²SCAN's Fermi level to the bulk's HSE06 band edges through the electrostatic potential in that middle, with spin–orbit coupling in the valence edge. It and the interface energy are means of the cell's two interfaces. The interface energy is against the bulk semiconductor and the strained contact, whose strain energy is the learned potential's, at the chemical potentials given, which are in the middle of any range that is left free, and against the pure element for any added atoms. That with no reservoir has each cell at the potentials that favour it least, of those that the two crystals allow. A relaxation has settled once its forces are under 0.12 eV/Å and the next step promises under 0.03 eV, or once they are under 0.35 eV/Å and two steps have gained under 0.03 eV.", "check_against_measurements": {"summary": "This method failed its comparison with measurements on such contacts. Against published barriers of 12 compound contacts on Si and Ge, half of them sputtered nitrides and most with one reading, it was 0.30 eV off (root mean square). The difference between two contacts was 0.36 eV off, which is worse than the 0.26 eV of predicting none, and had the right sign in only 7 of 18 pairs that differ by 0.2 eV or more. Three of the nitrides, including the worst miss, had an amorphous layer at the interface, which the calculation lacks, but it fails without them too. SiGe and interface energies are unchecked. So these values are this method's, and aren't known to be a real contact's.", "properties": {}}, "known_limit": "In the comparison with measurements, six of the seven contacts on Ge whose electron barriers were calculated under 0.35 eV measure 0.49 to 0.60 eV. So a low calculated electron barrier on Ge, or a high one for holes, is probably not a real contact's.", "notes": ["every interface is clean and at 0 K; the search lets the outer 3 to 4 Å of each crystal mix, which for a reactive metal can take up most or all of the contact, as that may be only 11 Å thick", "the search is short and can miss the lowest arrangement, and the barriers have no image lowering or band bending", "the k-mesh is shifted to leave out the zone's centre, so states at a band's very edge aren't sampled; a negative barrier means that the Fermi level lies in the band, and its size is rough", "VASP supplied the band edges' small steps from the k-mesh to the true extrema, and the spin–orbit shift"], "caution": "Some of these results are doubtful; see the notes after them.", "electron_barrier_eV": 0.65, "hole_barrier_eV": 0.01, "hse06_band_gap_eV": 0.65, "interface_energy_J_per_m2": 1.56, "interface_energy_with_no_reservoir_J_per_m2": 1.88, "values_are": "means over the cells", "cells_without_a_result": 0, "barrier_standard_error_eV": 0.08, "barrier_standard_error_is": "from the 0.14 eV by which such a contact's cells usually scatter", "chemical_potentials_against_the_elements_eV": {"Ge": 0.0, "W": -0.5, "B": -0.25}, "cells": [{"contact_face": "(0001)", "contact_strains_percent": [0.8, 0.8], "area_angstrom2": 55.8, "formula": "B98Ge63W46", "electron_barrier_eV": 0.56, "hole_barrier_eV": 0.1, "interface_energy_J_per_m2": 1.51, "rough_electron_barriers_at_the_semiconductors_upper_and_lower_faces_from_the_field_in_its_middle_eV": [0.44, 0.67], "k_mesh": [4, 4, 1], "largest_force_eV_per_angstrom": 0.083, "relaxation_settled": true, "thickest_mixed_layer_angstrom": 0.0, "contact_atoms": 144, "contact_atoms_over_3.6_angstrom_from_the_semiconductors": 113, "structure_from_the_learned_potential": {"lattice_angstrom": [[8.027, 0.0, 0.0], [-4.013, 6.951, 0.0], [0.843, -0.106, 49.513]], "species": ["B", "B", "B", "B", "B", "B", "B", "W", "W", "W", "W", "W", "W", "W", "B", "B", "B", "B", "B", "B", "B", "B", "B", "B", "B", "B", "B", "B", "Ge", "Ge", "Ge", "Ge", "Ge", "Ge", "Ge", "Ge", "Ge", "Ge", "Ge", "Ge", "Ge", "Ge", "Ge", "Ge", "Ge", "Ge", "Ge", "Ge", "Ge", "Ge", "Ge", "Ge", "Ge", "Ge", "Ge", "Ge", "Ge", "Ge", "Ge", "Ge", "Ge", "Ge", "Ge", "Ge", "Ge", "Ge", "Ge", "Ge", "Ge", "Ge", "Ge", "Ge", "Ge", "Ge", "Ge", "Ge", "Ge", "Ge", "Ge", "Ge", "Ge", "Ge", "Ge", "Ge", "Ge", "Ge", "Ge", "Ge", "Ge", "Ge", "Ge", "W", "W", "W", "W", "B", "B", "B", "B", "B", "B", "B", "B", "B", "B", "B", "B", "B", "B", "W", "W", "W", "W", "W", "W", "W", "B", "B", "B", "B", "B", "B", "B", "B", "B", "B", "B", "B", "B", "B", "W", "W", "W", "W", "W", "W", "W", "B", "B", "B", "B", "B", "B", "B", "B", "B", "B", "B", "B", "B", "B", "W", "W", "W", "W", "W", "W", "W", "B", "B", "B", "B", "B", "B", "B", "B", "B", "B", "B", "B", "B", "B", "W", "W", "W", "W", "W", "W", "W", "B", "B", "B", "B", "B", "B", "B", "B", "B", "B", "B", "B", "B", "B", "W", "W", "W", "W", "W", "W", "W", "B", "B", "B", "B", "B", "B", "B"], "cartesian_positions_angstrom": [[-2.289, 4.292, -17.365], [3.451, 6.29, -17.365], [2.863, 3.31, -17.365], [5.162, 1.311, -17.352], [2.307, 0.33, -17.352], [0.569, 5.3, -17.352], [0.004, 2.314, -17.329], [-2.833, 5.938, -15.808], [4.561, 2.957, -15.807], [2.295, 4.997, -15.808], [6.886, 0.974, -15.774], [-0.586, 3.973, -15.776], [1.734, 1.993, -15.775], [0.003, 6.948, -15.755], [1.171, 3.653, -14.245], [0.583, 0.634, -14.246], [6.291, 2.655, -14.245], [4.02, 4.632, -14.23], [3.471, 6.266, -14.222], [2.875, 3.342, -14.227], [-2.32, 4.286, -14.223], [0.574, 5.272, -14.199], [5.182, 1.329, -14.198], [2.282, 0.34, -14.199], [0.006, 2.313, -14.113], [-1.167, 5.628, -14.051], [1.737, 6.592, -14.051], [3.461, 1.676, -14.052], [0.01, 2.317, -11.964], [-1.818, 5.72, -11.949], [1.991, 5.985, -11.95], [3.872, 2.186, -11.949], [-3.883, 6.928, -11.16], [5.947, 3.382, -11.164], [1.982, 3.59, -11.167], [0.01, 6.943, -10.882], [-3.967, 6.943, -8.671], [5.998, 3.445, -8.674], [2.001, 3.514, -8.675], [0.006, 6.95, -8.486], [4.019, 4.634, -7.801], [2.002, 1.2, -7.787], [-0.024, 4.603, -7.786], [6.067, 1.148, -7.786], [2.007, 1.158, -5.325], [0.0, 4.634, -5.325], [6.02, 1.158, -5.325], [4.013, 4.634, -5.325], [4.013, 2.317, -4.506], [2.007, 5.793, -4.506], [0.0, 2.317, -4.506], [-2.007, 5.793, -4.506], [4.013, 2.317, -2.048], [2.007, 5.793, -2.048], [0.0, 2.317, -2.048], [-2.007, 5.793, -2.048], [-2.007, 3.476, -1.229], [-4.013, 6.951, -1.229], [2.007, 3.476, -1.229], [0.0, 6.951, -1.229], [6.02, 3.476, 1.229], [4.013, 6.951, 1.229], [2.007, 3.476, 1.229], [0.0, 6.951, 1.229], [0.0, 4.634, 2.048], [2.007, 1.158, 2.048], [4.013, 4.634, 2.048], [6.02, 1.158, 2.048], [0.0, 4.634, 4.506], [2.007, 1.158, 4.506], [4.013, 4.634, 4.506], [6.02, 1.158, 4.506], [2.007, 5.793, 5.325], [4.013, 2.317, 5.325], [-2.007, 5.793, 5.325], [0.0, 2.317, 5.325], [-0.061, 2.346, 7.702], [2.049, 5.804, 7.775], [4.025, 2.321, 7.839], [-1.986, 5.775, 7.884], [1.933, 3.47, 8.536], [0.01, 0.085, 8.605], [0.068, 6.945, 8.644], [-1.995, 3.434, 8.767], [1.179, 3.686, 10.847], [-0.123, 0.634, 10.993], [0.457, 6.89, 11.073], [-1.437, 3.154, 11.243], [3.635, 4.442, 11.304], [3.471, 2.023, 12.089], [-1.351, 5.498, 12.129], [6.026, 1.21, 12.899], [0.873, 2.176, 12.934], [1.42, 5.2, 12.949], [4.272, 6.177, 13.027], [4.286, 1.565, 14.345], [-0.326, 5.512, 14.353], [2.608, 1.872, 14.376], [-0.881, 2.581, 14.376], [5.442, 2.885, 14.399], [0.269, 3.862, 14.402], [2.027, 3.52, 14.408], [4.87, 4.482, 14.41], [-2.007, 5.825, 14.411], [1.471, 0.548, 14.418], [0.806, 6.852, 14.421], [3.157, 4.811, 14.44], [2.551, 6.507, 14.466], [-0.292, 0.902, 14.496], [3.143, 0.224, 16.001], [-1.431, 4.19, 16.004], [3.718, 3.187, 16.008], [6.007, 1.225, 16.016], [1.423, 5.188, 16.027], [0.86, 2.22, 16.028], [4.288, 6.179, 16.035], [-0.293, 0.889, 17.583], [2.565, 1.876, 17.578], [0.287, 3.863, 17.582], [-2.021, 5.849, 17.577], [5.442, 2.865, 17.582], [3.142, 4.86, 17.58], [0.856, 6.84, 17.58], [4.287, 6.182, 18.251], [3.143, 0.219, 18.225], [0.85, 2.208, 18.25], [-1.44, 4.192, 18.227], [6.013, 1.214, 18.243], [3.716, 3.198, 18.229], [1.425, 5.189, 18.25], [-0.296, 0.886, 19.814], [2.571, 1.876, 19.808], [0.278, 3.864, 19.811], [-2.016, 5.849, 19.806], [5.438, 2.87, 19.806], [3.144, 4.856, 19.812], [0.85, 6.844, 19.808], [1.426, 0.554, 21.392], [4.292, 1.547, 21.391], [1.999, 3.532, 21.392], [-0.295, 5.52, 21.392], [-0.869, 2.541, 21.393], [4.866, 4.526, 21.391], [2.571, 6.512, 21.393], [4.292, 6.181, 21.394], [3.144, 0.224, 21.392], [0.852, 2.21, 21.394], [-1.442, 4.196, 21.392], [6.011, 1.217, 21.394], [3.718, 3.202, 21.392], [1.425, 5.189, 21.394], [-0.296, 0.885, 22.978], [2.571, 1.877, 22.978], [0.277, 3.864, 22.978], [-2.016, 5.85, 22.978], [5.437, 2.871, 22.978], [3.144, 4.856, 22.978], [0.85, 6.843, 22.978], [4.289, 6.18, 24.548], [3.143, 0.222, 24.548], [0.849, 2.208, 24.548], [-1.444, 4.194, 24.548], [6.009, 1.215, 24.548], [3.716, 3.201, 24.548], [1.423, 5.187, 24.548], [-0.296, 0.882, 25.2], [2.57, 1.876, 25.2], [0.277, 3.862, 25.2], [-2.016, 5.847, 25.2], [5.437, 2.868, 25.2], [3.144, 4.855, 25.2], [0.85, 6.841, 25.2], [4.29, 6.181, 26.771], [3.143, 0.223, 26.771], [0.849, 2.208, 26.772], [-1.444, 4.194, 26.771], [6.01, 1.215, 26.771], [3.716, 3.202, 26.771], [1.422, 5.188, 26.771], [1.424, 0.555, 28.358], [4.29, 1.547, 28.357], [1.995, 3.534, 28.358], [-0.297, 5.52, 28.357], [-0.869, 2.539, 28.358], [4.863, 4.526, 28.356], [2.57, 6.512, 28.357], [-0.296, 0.886, 28.357], [2.569, 1.879, 28.357], [0.277, 3.864, 28.357], [-2.016, 5.851, 28.355], [5.437, 2.871, 28.355], [3.142, 4.858, 28.355], [0.85, 6.844, 28.356], [4.29, 6.186, 29.932], [3.145, 0.226, 29.938], [0.848, 2.21, 29.943], [-1.442, 4.193, 29.932], [6.009, 1.213, 29.939], [3.711, 3.203, 29.932], [1.419, 5.191, 29.938], [-0.296, 0.886, 31.519], [2.566, 1.879, 31.518], [0.275, 3.861, 31.518], [-2.01, 5.85, 31.503], [5.431, 2.864, 31.504], [3.137, 4.864, 31.504], [0.848, 6.843, 31.523]]}, "structure_relaxed_in_r2scan": {"lattice_angstrom": [[8.027, 0.0, 0.0], [-4.013, 6.951, 0.0], [0.832, -0.107, 49.484]], "species": ["B", "B", "B", "B", "B", "B", "B", "W", "W", "W", "W", "W", "W", "W", "B", "B", "B", "B", "B", "B", "B", "B", "B", "B", "B", "B", "B", "B", "Ge", "Ge", "Ge", "Ge", "Ge", "Ge", "Ge", "Ge", "Ge", "Ge", "Ge", "Ge", "Ge", "Ge", "Ge", "Ge", "Ge", "Ge", "Ge", "Ge", "Ge", "Ge", "Ge", "Ge", "Ge", "Ge", "Ge", "Ge", "Ge", "Ge", "Ge", "Ge", "Ge", "Ge", "Ge", "Ge", "Ge", "Ge", "Ge", "Ge", "Ge", "Ge", "Ge", "Ge", "Ge", "Ge", "Ge", "Ge", "Ge", "Ge", "Ge", "Ge", "Ge", "Ge", "Ge", "Ge", "Ge", "Ge", "Ge", "Ge", "Ge", "Ge", "Ge", "W", "W", "W", "W", "B", "B", "B", "B", "B", "B", "B", "B", "B", "B", "B", "B", "B", "B", "W", "W", "W", "W", "W", "W", "W", "B", "B", "B", "B", "B", "B", "B", "B", "B", "B", "B", "B", "B", "B", "W", "W", "W", "W", "W", "W", "W", "B", "B", "B", "B", "B", "B", "B", "B", "B", "B", "B", "B", "B", "B", "W", "W", "W", "W", "W", "W", "W", "B", "B", "B", "B", "B", "B", "B", "B", "B", "B", "B", "B", "B", "B", "W", "W", "W", "W", "W", "W", "W", "B", "B", "B", "B", "B", "B", "B", "B", "B", "B", "B", "B", "B", "B", "W", "W", "W", "W", "W", "W", "W", "B", "B", "B", "B", "B", "B", "B"], "cartesian_positions_angstrom": [[-2.275, 4.303, -17.34], [3.455, 6.293, -17.341], [2.884, 3.313, -17.342], [5.176, 1.321, -17.338], [2.322, 0.334, -17.335], [0.585, 5.306, -17.329], [0.018, 2.32, -17.313], [-2.824, 5.947, -15.785], [4.578, 2.962, -15.79], [2.311, 4.996, -15.796], [6.893, 0.99, -15.757], [-0.565, 3.977, -15.754], [1.751, 1.988, -15.756], [0.02, 6.96, -15.746], [1.179, 3.654, -14.258], [0.598, 0.642, -14.262], [6.303, 2.651, -14.254], [4.029, 4.633, -14.244], [3.472, 6.271, -14.22], [2.887, 3.335, -14.223], [-2.301, 4.293, -14.223], [0.594, 5.279, -14.203], [5.192, 1.331, -14.205], [2.299, 0.342, -14.215], [0.019, 2.314, -14.117], [-1.153, 5.63, -14.073], [1.746, 6.597, -14.083], [3.469, 1.67, -14.07], [0.025, 2.318, -11.953], [-1.833, 5.666, -11.959], [2.018, 5.968, -11.933], [3.86, 2.203, -11.94], [-3.872, 6.934, -11.139], [5.958, 3.351, -11.142], [1.986, 3.575, -11.119], [-0.001, 6.93, -10.928], [-3.964, 6.936, -8.649], [5.991, 3.436, -8.651], [2.0, 3.516, -8.636], [0.002, 6.942, -8.513], [4.021, 4.633, -7.788], [2.005, 1.193, -7.783], [-0.033, 4.604, -7.783], [6.056, 1.137, -7.786], [2.007, 1.158, -5.325], [0.0, 4.634, -5.325], [6.02, 1.158, -5.325], [4.013, 4.634, -5.325], [4.013, 2.317, -4.506], [2.007, 5.793, -4.506], [0.0, 2.317, -4.506], [-2.007, 5.793, -4.506], [4.013, 2.317, -2.048], [2.007, 5.793, -2.048], [0.0, 2.317, -2.048], [-2.007, 5.793, -2.048], [-2.007, 3.476, -1.229], [-4.013, 6.951, -1.229], [2.007, 3.476, -1.229], [0.0, 6.951, -1.229], [6.02, 3.476, 1.229], [4.013, 6.951, 1.229], [2.007, 3.476, 1.229], [0.0, 6.951, 1.229], [0.0, 4.634, 2.048], [2.007, 1.158, 2.048], [4.013, 4.634, 2.048], [6.02, 1.158, 2.048], [0.0, 4.634, 4.506], [2.007, 1.158, 4.506], [4.013, 4.634, 4.506], [6.02, 1.158, 4.506], [2.007, 5.793, 5.325], [4.013, 2.317, 5.325], [-2.007, 5.793, 5.325], [0.0, 2.317, 5.325], [-0.047, 2.374, 7.709], [2.05, 5.832, 7.776], [3.999, 2.323, 7.841], [-1.989, 5.789, 7.875], [1.938, 3.516, 8.571], [0.015, 0.112, 8.591], [0.059, 6.945, 8.644], [-2.02, 3.456, 8.723], [1.08, 3.699, 10.856], [-0.128, 0.617, 10.994], [0.468, 6.856, 11.085], [-1.508, 3.189, 11.202], [3.603, 4.351, 11.397], [3.47, 1.969, 12.118], [-1.414, 5.529, 12.09], [6.027, 1.21, 12.885], [0.864, 2.158, 12.958], [1.427, 5.175, 12.983], [4.265, 6.17, 13.028], [4.284, 1.546, 14.329], [-0.338, 5.508, 14.327], [2.603, 1.847, 14.379], [-0.889, 2.572, 14.371], [5.437, 2.862, 14.414], [0.264, 3.84, 14.405], [2.01, 3.506, 14.424], [4.866, 4.475, 14.413], [-2.015, 5.816, 14.412], [1.457, 0.537, 14.424], [0.817, 6.831, 14.429], [3.148, 4.795, 14.455], [2.549, 6.488, 14.473], [-0.303, 0.883, 14.49], [3.134, 0.209, 15.976], [-1.437, 4.164, 15.991], [3.708, 3.173, 15.995], [6.01, 1.216, 16.018], [1.418, 5.175, 16.037], [0.881, 2.208, 16.044], [4.296, 6.167, 16.041], [-0.294, 0.882, 17.583], [2.569, 1.87, 17.568], [0.288, 3.853, 17.581], [-2.014, 5.841, 17.573], [5.448, 2.854, 17.577], [3.141, 4.858, 17.575], [0.863, 6.828, 17.58], [4.296, 6.171, 18.232], [3.15, 0.21, 18.209], [0.858, 2.196, 18.235], [-1.433, 4.183, 18.213], [6.017, 1.204, 18.223], [3.722, 3.191, 18.215], [1.431, 5.179, 18.231], [-0.288, 0.878, 19.81], [2.588, 1.869, 19.8], [0.28, 3.858, 19.808], [-2.0, 5.841, 19.798], [5.444, 2.868, 19.797], [3.156, 4.844, 19.804], [0.856, 6.84, 19.8], [1.434, 0.55, 21.376], [4.298, 1.542, 21.376], [2.008, 3.53, 21.378], [-0.288, 5.516, 21.38], [-0.861, 2.537, 21.38], [4.872, 4.521, 21.378], [2.58, 6.508, 21.378], [4.3, 6.176, 21.379], [3.151, 0.216, 21.377], [0.862, 2.206, 21.38], [-1.437, 4.189, 21.383], [6.018, 1.212, 21.38], [3.726, 3.196, 21.381], [1.431, 5.184, 21.38], [-0.289, 0.883, 22.977], [2.579, 1.873, 22.972], [0.282, 3.856, 22.976], [-2.01, 5.845, 22.973], [5.442, 2.866, 22.975], [3.151, 4.857, 22.974], [0.857, 6.84, 22.978], [4.297, 6.178, 24.537], [3.151, 0.219, 24.536], [0.856, 2.205, 24.536], [-1.437, 4.189, 24.536], [6.016, 1.21, 24.536], [3.722, 3.198, 24.538], [1.43, 5.185, 24.535], [-0.294, 0.884, 25.189], [2.575, 1.877, 25.188], [0.28, 3.866, 25.19], [-2.013, 5.85, 25.19], [5.44, 2.872, 25.19], [3.148, 4.856, 25.187], [0.853, 6.844, 25.191], [4.289, 6.179, 26.75], [3.149, 0.22, 26.754], [0.855, 2.203, 26.757], [-1.439, 4.187, 26.753], [6.012, 1.208, 26.756], [3.718, 3.194, 26.752], [1.424, 5.182, 26.757], [1.424, 0.55, 28.347], [4.289, 1.542, 28.349], [1.993, 3.527, 28.349], [-0.298, 5.514, 28.345], [-0.871, 2.532, 28.345], [4.862, 4.522, 28.345], [2.568, 6.507, 28.347], [-0.295, 0.882, 28.351], [2.57, 1.875, 28.353], [0.278, 3.86, 28.351], [-2.015, 5.848, 28.351], [5.437, 2.867, 28.352], [3.142, 4.853, 28.345], [0.851, 6.84, 28.358], [4.288, 6.182, 29.922], [3.139, 0.223, 29.926], [0.848, 2.207, 29.934], [-1.442, 4.188, 29.923], [6.013, 1.213, 29.922], [3.707, 3.202, 29.921], [1.421, 5.184, 29.924], [-0.294, 0.893, 31.528], [2.565, 1.881, 31.523], [0.277, 3.865, 31.528], [-2.009, 5.856, 31.509], [5.435, 2.87, 31.51], [3.137, 4.867, 31.507], [0.85, 6.848, 31.533]]}}, {"contact_face": "(0001)", "contact_strains_percent": [-2.2, -2.2], "area_angstrom2": 97.6, "formula": "B182Ge112W78", "electron_barrier_eV": 0.67, "hole_barrier_eV": -0.02, "interface_energy_J_per_m2": 1.55, "k_mesh": [4, 4, 1], "largest_force_eV_per_angstrom": 0.033, "relaxation_settled": true, "thickest_mixed_layer_angstrom": 0.0, "contact_atoms": 260, "contact_atoms_over_3.6_angstrom_from_the_semiconductors": 208, "structure_from_the_learned_potential": {"lattice_angstrom": [[-2.007, 10.427, 0.0], [-8.027, -6.951, 0.0], [0.736, -5.436, 49.6]], "species": ["B", "B", "B", "B", "B", "B", "B", "B", "B", "B", "B", "B", "B", "W", "W", "W", "W", "W", "W", "W", "W", "W", "W", "W", "W", "W", "B", "B", "B", "B", "B", "B", "B", "B", "B", "B", "B", "B", "B", "B", "B", "B", "B", "B", "B", "B", "B", "B", "B", "B", "B", "B", "Ge", "Ge", "Ge", "Ge", "Ge", "Ge", "Ge", "Ge", "Ge", "Ge", "Ge", "Ge", "Ge", "Ge", "Ge", "Ge", "Ge", "Ge", "Ge", "Ge", "Ge", "Ge", "Ge", "Ge", "Ge", "Ge", "Ge", "Ge", "Ge", "Ge", "Ge", "Ge", "Ge", "Ge", "Ge", "Ge", "Ge", "Ge", "Ge", "Ge", "Ge", "Ge", "Ge", "Ge", "Ge", "Ge", "Ge", "Ge", "Ge", "Ge", "Ge", "Ge", "Ge", "Ge", "Ge", "Ge", "Ge", "Ge", "Ge", "Ge", "Ge", "Ge", "Ge", "Ge", "Ge", "Ge", "Ge", "Ge", "Ge", "Ge", "Ge", "Ge", "Ge", "Ge", "Ge", "Ge", "Ge", "Ge", "Ge", "Ge", "Ge", "Ge", "Ge", "Ge", "Ge", "Ge", "Ge", "Ge", "Ge", "Ge", "Ge", "Ge", "Ge", "Ge", "Ge", "Ge", "Ge", "Ge", "Ge", "Ge", "Ge", "Ge", "Ge", "Ge", "Ge", "Ge", "Ge", "Ge", "Ge", "Ge", "Ge", "Ge", "B", "B", "B", "B", "B", "B", "B", "B", "B", "B", "B", "B", "B", "B", "B", "B", "B", "B", "B", "B", "B", "B", "B", "B", "B", "B", "W", "W", "W", "W", "W", "W", "W", "W", "W", "W", "W", "W", "W", "B", "B", "B", "B", "B", "B", "B", "B", "B", "B", "B", "B", "B", "B", "B", "B", "B", "B", "B", "B", "B", "B", "B", "B", "B", "B", "W", "W", "W", "W", "W", "W", "W", "W", "W", "W", "W", "W", "W", "B", "B", "B", "B", "B", "B", "B", "B", "B", "B", "B", "B", "B", "B", "B", "B", "B", "B", "B", "B", "B", "B", "B", "B", "B", "B", "W", "W", "W", "W", "W", "W", "W", "W", "W", "W", "W", "W", "W", "B", "B", "B", "B", "B", "B", "B", "B", "B", "B", "B", "B", "B", "B", "B", "B", "B", "B", "B", "B", "B", "B", "B", "B", "B", "B", "W", "W", "W", "W", "W", "W", "W", "W", "W", "W", "W", "W", "W", "B", "B", "B", "B", "B", "B", "B", "B", "B", "B", "B", "B", "B", "B", "B", "B", "B", "B", "B", "B", "B", "B", "B", "B", "B", "B", "W", "W", "W", "W", "W", "W", "W", "W", "W", "W", "W", "W", "W", "B", "B", "B", "B", "B", "B", "B", "B", "B", "B", "B", "B", "B"], "cartesian_positions_angstrom": [[-1.991, 3.461, -17.42], [-4.935, 3.725, -17.413], [-0.747, 0.78, -17.413], [-8.317, -1.072, -17.412], [-3.688, 1.046, -17.412], [-3.234, 6.138, -17.411], [-7.077, -3.752, -17.411], [-2.452, -1.629, -17.4], [-6.168, 6.405, -17.399], [-5.379, -1.345, -17.399], [-6.627, 1.322, -17.395], [-7.855, 3.991, -17.395], [-9.552, 1.593, -17.394], [-2.286, 0.047, -15.838], [-0.588, 2.478, -15.84], [-3.546, 2.738, -15.839], [-4.801, 5.425, -15.836], [-1.841, 5.171, -15.839], [-6.913, -2.037, -15.836], [-5.698, -4.74, -15.807], [-3.068, 7.829, -15.808], [-5.234, 0.346, -15.808], [-9.385, 3.286, -15.806], [-6.473, 3.0, -15.805], [-8.175, 0.622, -15.805], [-3.996, -2.331, -15.808], [-3.384, 4.433, -14.254], [-2.134, 1.766, -14.254], [-8.476, -2.768, -14.254], [-5.556, -3.049, -14.228], [-4.601, 7.104, -14.228], [-3.838, -0.621, -14.229], [-0.77, 0.797, -14.223], [-4.908, 3.736, -14.223], [-8.32, -1.102, -14.222], [-1.991, 3.461, -14.22], [-3.661, 1.058, -14.202], [-3.236, 6.111, -14.196], [-7.1, -3.736, -14.198], [-7.855, 4.014, -14.186], [-6.605, 1.312, -14.186], [-9.57, 1.582, -14.186], [-6.305, 4.698, -14.139], [-2.91, 9.531, -14.135], [-6.786, -0.372, -14.132], [-5.386, -1.351, -14.111], [-2.454, -1.618, -14.109], [-6.158, 6.401, -14.106], [-7.252, -5.434, -14.084], [-1.688, 6.827, -14.082], [-5.055, 2.038, -14.079], [-8.009, 2.302, -14.033], [-7.832, -4.774, -12.022], [-1.969, 6.011, -12.021], [-4.221, 2.229, -12.019], [-2.003, -1.211, -11.958], [-5.966, -1.146, -11.96], [-6.046, 5.829, -11.954], [-1.998, 3.468, -11.931], [-8.019, 2.314, -11.895], [-3.985, -0.014, -11.041], [-4.02, 6.938, -11.033], [-6.012, -3.453, -11.034], [-2.007, 10.362, -11.015], [-7.959, 0.02, -11.015], [-6.064, 3.517, -11.012], [-2.001, 3.476, -8.954], [-3.982, 0.008, -8.59], [-4.015, 6.923, -8.584], [-6.035, -3.456, -8.584], [-2.03, 10.427, -8.576], [-6.002, 3.499, -8.575], [-8.009, -0.026, -8.576], [-2.002, 1.253, -7.804], [-3.928, 4.585, -7.802], [-8.105, -2.364, -7.802], [-6.008, 1.162, -7.782], [-8.03, 4.639, -7.781], [-2.002, 8.101, -7.78], [-4.008, -2.316, -7.775], [-8.027, -2.317, -5.325], [-2.007, 8.11, -5.325], [-6.02, 1.158, -5.325], [-8.027, 4.634, -5.325], [-2.007, 1.158, -5.325], [-4.013, 4.634, -5.325], [-4.013, -2.317, -5.325], [-6.02, -1.158, -4.506], [-8.027, 2.317, -4.506], [-4.013, 2.317, -4.506], [-6.02, 5.793, -4.506], [-8.027, -4.634, -4.506], [-2.007, 5.793, -4.506], [-2.007, -1.158, -4.506], [-6.02, -1.158, -2.048], [-8.027, 2.317, -2.048], [-4.013, 2.317, -2.048], [-6.02, 5.793, -2.048], [-8.027, -4.634, -2.048], [-2.007, 5.793, -2.048], [-2.007, -1.158, -2.048], [-4.013, 0.0, -1.229], [-6.02, 3.476, -1.229], [-2.007, 3.476, -1.229], [-4.013, 6.951, -1.229], [-6.02, -3.476, -1.229], [-8.027, 0.0, -1.229], [-2.007, 10.427, -1.229], [-4.013, 0.0, 1.229], [-6.02, 3.476, 1.229], [-2.007, 3.476, 1.229], [-4.013, 6.951, 1.229], [-6.02, -3.476, 1.229], [-8.027, 0.0, 1.229], [0.0, 0.0, 1.229], [-2.007, 1.158, 2.048], [-4.013, 4.634, 2.048], [-8.027, -2.317, 2.048], [-2.007, 8.11, 2.048], [-4.013, -2.317, 2.048], [-6.02, 1.158, 2.048], [-8.027, 4.634, 2.048], [-2.007, 1.158, 4.506], [-4.013, 4.634, 4.506], [-8.027, -2.317, 4.506], [-2.007, 8.11, 4.506], [-4.013, -2.317, 4.506], [-6.02, 1.158, 4.506], [-8.027, 4.634, 4.506], [-8.027, -4.634, 5.325], [-2.007, 5.793, 5.325], [-6.02, -1.158, 5.325], [-8.027, 2.317, 5.325], [-2.007, -1.158, 5.325], [-4.013, 2.317, 5.325], [-6.02, 5.793, 5.325], [-2.012, 5.791, 7.776], [-8.039, -4.64, 7.782], [-6.024, 5.801, 7.783], [-8.025, 2.31, 7.782], [-4.021, 2.22, 7.802], [-2.093, -1.112, 7.803], [-5.942, -1.114, 7.804], [-2.028, 10.402, 8.578], [-5.998, 3.473, 8.576], [-6.04, -3.453, 8.58], [-2.041, 3.465, 8.586], [-4.011, 6.978, 8.59], [-8.012, -0.023, 8.588], [-4.019, -0.002, 8.952], [-9.991, 3.434, 11.016], [-6.015, 3.536, 11.014], [-6.088, -3.501, 11.019], [-2.038, 3.48, 11.035], [-3.998, 6.963, 11.041], [-8.034, -0.027, 11.039], [-8.032, 4.63, 11.897], [-4.022, -0.006, 11.955], [-4.011, 4.681, 11.96], [-8.088, -2.338, 11.958], [-1.974, 8.078, 11.963], [-6.208, 1.293, 12.021], [-1.808, 1.242, 12.023], [-4.049, -2.549, 12.024], [-8.033, 4.619, 14.037], [-6.785, 1.929, 14.085], [-0.954, 1.407, 14.085], [-4.323, -3.382, 14.086], [-3.558, 5.067, 14.112], [-8.652, -2.153, 14.111], [-1.86, 7.47, 14.114], [-9.739, 2.224, 14.133], [-5.108, 4.341, 14.137], [-7.249, -3.135, 14.14], [-8.19, 2.907, 14.192], [-6.473, 5.341, 14.193], [-7.432, -4.816, 14.193], [-4.782, 7.764, 14.204], [-2.35, 2.391, 14.204], [-6.939, 0.23, 14.205], [-4.021, -0.014, 14.232], [-5.241, 2.65, 14.228], [-1.104, -0.29, 14.23], [-5.719, -2.403, 14.23], [-2.173, 4.068, 14.233], [-8.481, -0.455, 14.233], [-3.418, 6.771, 14.234], [-5.563, -0.738, 14.261], [-3.877, 1.681, 14.26], [-2.625, -0.988, 14.262], [-7.566, -6.504, 15.81], [-2.014, 5.78, 15.812], [-6.66, 3.639, 15.811], [-5.862, -4.124, 15.811], [-0.777, 3.103, 15.813], [-8.341, 1.239, 15.813], [-4.951, 6.048, 15.814], [-3.726, 3.403, 15.842], [-2.466, 0.712, 15.845], [-5.427, 0.973, 15.845], [-3.218, 8.451, 15.843], [-4.172, -1.721, 15.846], [-7.127, -1.464, 15.843], [-8.193, 2.93, 17.396], [-7.414, -4.828, 17.397], [-6.495, 5.328, 17.397], [-3.561, 5.075, 17.402], [-1.852, 7.467, 17.402], [-8.661, -2.161, 17.402], [-4.786, 7.734, 17.414], [-2.325, 2.4, 17.413], [-6.963, 0.247, 17.414], [-5.266, 2.667, 17.414], [-1.078, -0.279, 17.415], [-5.723, -2.433, 17.415], [-4.022, -0.015, 17.423], [-4.95, 6.045, 18.05], [-4.176, -1.712, 18.062], [-5.875, -4.12, 18.047], [-7.569, -6.518, 18.047], [-3.242, 8.45, 18.06], [-5.416, 0.966, 18.061], [-7.116, -1.448, 18.06], [-0.781, 3.102, 18.05], [-2.477, 0.7, 18.062], [-6.652, 3.641, 18.047], [-8.344, 1.233, 18.05], [-2.016, 5.777, 18.05], [-3.717, 3.379, 18.059], [-6.493, 5.332, 19.625], [-5.722, -2.425, 19.632], [-7.418, -4.828, 19.625], [-1.086, -0.281, 19.632], [-4.792, 7.737, 19.632], [-6.958, 0.252, 19.632], [-8.656, -2.156, 19.63], [-2.324, 2.394, 19.632], [-4.023, -0.015, 19.637], [-8.19, 2.927, 19.625], [-1.858, 7.47, 19.63], [-3.56, 5.069, 19.63], [-5.261, 2.662, 19.632], [-4.332, -3.402, 21.264], [-5.567, -0.728, 21.265], [-7.265, -3.135, 21.264], [-0.935, 1.412, 21.264], [-2.633, -0.995, 21.265], [-6.802, 1.947, 21.264], [-8.499, -0.461, 21.266], [-2.172, 4.085, 21.266], [-3.869, 1.68, 21.265], [-8.036, 4.62, 21.262], [-9.733, 2.214, 21.264], [-3.405, 6.759, 21.266], [-5.104, 4.353, 21.264], [-4.95, 6.046, 21.266], [-4.177, -1.708, 21.267], [-5.876, -4.114, 21.265], [-7.573, -6.519, 21.264], [-3.25, 8.453, 21.266], [-5.413, 0.966, 21.267], [-7.111, -1.441, 21.266], [-0.782, 3.105, 21.266], [-2.479, 0.7, 21.267], [-6.648, 3.641, 21.264], [-8.345, 1.234, 21.266], [-2.017, 5.779, 21.266], [-3.715, 3.374, 21.266], [-6.496, 5.333, 22.903], [-5.724, -2.421, 22.904], [-7.422, -4.827, 22.903], [-1.093, -0.282, 22.904], [-4.798, 7.739, 22.904], [-6.959, 0.253, 22.904], [-8.657, -2.154, 22.903], [-2.328, 2.392, 22.904], [-4.026, -0.014, 22.905], [-8.193, 2.927, 22.903], [-1.864, 7.472, 22.903], [-3.563, 5.066, 22.903], [-5.261, 2.659, 22.904], [-4.954, 6.044, 24.477], [-4.182, -1.709, 24.478], [-5.88, -4.115, 24.478], [-7.578, -6.521, 24.478], [-3.256, 8.451, 24.477], [-5.417, 0.965, 24.478], [-7.115, -1.442, 24.478], [-0.787, 3.103, 24.478], [-2.484, 0.697, 24.478], [-6.652, 3.638, 24.478], [-8.35, 1.232, 24.477], [-2.021, 5.777, 24.477], [-3.72, 3.371, 24.478], [-6.498, 5.331, 25.128], [-5.726, -2.423, 25.128], [-7.424, -4.829, 25.128], [-1.095, -0.284, 25.128], [-4.8, 7.737, 25.128], [-6.961, 0.251, 25.128], [-8.659, -2.156, 25.128], [-2.33, 2.389, 25.128], [-4.028, -0.017, 25.128], [-8.196, 2.924, 25.128], [-1.867, 7.469, 25.128], [-3.565, 5.063, 25.128], [-5.263, 2.657, 25.128], [-4.954, 6.046, 26.702], [-4.183, -1.708, 26.702], [-5.881, -4.114, 26.703], [-7.578, -6.519, 26.702], [-3.256, 8.452, 26.701], [-5.418, 0.966, 26.703], [-7.116, -1.44, 26.703], [-0.786, 3.105, 26.703], [-2.485, 0.699, 26.702], [-6.652, 3.64, 26.703], [-8.35, 1.234, 26.702], [-2.021, 5.778, 26.702], [-3.719, 3.372, 26.703], [-6.498, 5.334, 28.34], [-5.727, -2.42, 28.341], [-7.424, -4.825, 28.341], [-1.096, -0.28, 28.338], [-4.8, 7.74, 28.338], [-6.961, 0.254, 28.34], [-8.658, -2.152, 28.341], [-2.33, 2.393, 28.34], [-4.03, -0.013, 28.34], [-8.196, 2.929, 28.34], [-1.866, 7.473, 28.338], [-3.564, 5.066, 28.339], [-5.263, 2.66, 28.34], [-4.338, -3.4, 28.342], [-5.573, -0.726, 28.342], [-7.27, -3.132, 28.344], [-0.941, 1.413, 28.342], [-2.64, -0.994, 28.341], [-6.807, 1.948, 28.341], [-8.504, -0.459, 28.342], [-2.175, 4.085, 28.342], [-3.875, 1.68, 28.341], [-8.041, 4.622, 28.342], [-9.739, 2.216, 28.341], [-3.41, 6.759, 28.34], [-5.108, 4.353, 28.34], [-4.958, 6.045, 29.972], [-4.19, -1.707, 29.973], [-5.884, -4.111, 29.98], [-7.581, -6.514, 29.973], [-3.26, 8.454, 29.968], [-5.424, 0.969, 29.975], [-7.118, -1.439, 29.98], [-0.789, 3.108, 29.98], [-2.49, 0.703, 29.973], [-6.652, 3.644, 29.975], [-8.35, 1.237, 29.973], [-2.021, 5.778, 29.972], [-3.722, 3.371, 29.974], [-6.503, 5.334, 31.556], [-5.735, -2.423, 31.558], [-7.429, -4.822, 31.558], [-1.101, -0.278, 31.543], [-4.807, 7.736, 31.543], [-6.966, 0.252, 31.556], [-8.659, -2.156, 31.558], [-2.334, 2.392, 31.556], [-4.041, -0.013, 31.547], [-8.195, 2.933, 31.546], [-1.868, 7.471, 31.542], [-3.567, 5.058, 31.545], [-5.267, 2.659, 31.556]]}, "structure_relaxed_in_r2scan": {"lattice_angstrom": [[-2.007, 10.427, 0.0], [-8.027, -6.951, 0.0], [0.743, -5.442, 49.561]], "species": ["B", "B", "B", "B", "B", "B", "B", "B", "B", "B", "B", "B", "B", "W", "W", "W", "W", "W", "W", "W", "W", "W", "W", "W", "W", "W", "B", "B", "B", "B", "B", "B", "B", "B", "B", "B", "B", "B", "B", "B", "B", "B", "B", "B", "B", "B", "B", "B", "B", "B", "B", "B", "Ge", "Ge", "Ge", "Ge", "Ge", "Ge", "Ge", "Ge", "Ge", "Ge", "Ge", "Ge", "Ge", "Ge", "Ge", "Ge", "Ge", "Ge", "Ge", "Ge", "Ge", "Ge", "Ge", "Ge", "Ge", "Ge", "Ge", "Ge", "Ge", "Ge", "Ge", "Ge", "Ge", "Ge", "Ge", "Ge", "Ge", "Ge", "Ge", "Ge", "Ge", "Ge", "Ge", "Ge", "Ge", "Ge", "Ge", "Ge", "Ge", "Ge", "Ge", "Ge", "Ge", "Ge", "Ge", "Ge", "Ge", "Ge", "Ge", "Ge", "Ge", "Ge", "Ge", "Ge", "Ge", "Ge", "Ge", "Ge", "Ge", "Ge", "Ge", "Ge", "Ge", "Ge", "Ge", "Ge", "Ge", "Ge", "Ge", "Ge", "Ge", "Ge", "Ge", "Ge", "Ge", "Ge", "Ge", "Ge", "Ge", "Ge", "Ge", "Ge", "Ge", "Ge", "Ge", "Ge", "Ge", "Ge", "Ge", "Ge", "Ge", "Ge", "Ge", "Ge", "Ge", "Ge", "Ge", "Ge", "Ge", "Ge", "Ge", "Ge", "B", "B", "B", "B", "B", "B", "B", "B", "B", "B", "B", "B", "B", "B", "B", "B", "B", "B", "B", "B", "B", "B", "B", "B", "B", "B", "W", "W", "W", "W", "W", "W", "W", "W", "W", "W", "W", "W", "W", "B", "B", "B", "B", "B", "B", "B", "B", "B", "B", "B", "B", "B", "B", "B", "B", "B", "B", "B", "B", "B", "B", "B", "B", "B", "B", "W", "W", "W", "W", "W", "W", "W", "W", "W", "W", "W", "W", "W", "B", "B", "B", "B", "B", "B", "B", "B", "B", "B", "B", "B", "B", "B", "B", "B", "B", "B", "B", "B", "B", "B", "B", "B", "B", "B", "W", "W", "W", "W", "W", "W", "W", "W", "W", "W", "W", "W", "W", "B", "B", "B", "B", "B", "B", "B", "B", "B", "B", "B", "B", "B", "B", "B", "B", "B", "B", "B", "B", "B", "B", "B", "B", "B", "B", "W", "W", "W", "W", "W", "W", "W", "W", "W", "W", "W", "W", "W", "B", "B", "B", "B", "B", "B", "B", "B", "B", "B", "B", "B", "B", "B", "B", "B", "B", "B", "B", "B", "B", "B", "B", "B", "B", "B", "W", "W", "W", "W", "W", "W", "W", "W", "W", "W", "W", "W", "W", "B", "B", "B", "B", "B", "B", "B", "B", "B", "B", "B", "B", "B"], "cartesian_positions_angstrom": [[-1.991, 3.466, -17.399], [-4.932, 3.732, -17.39], [-0.752, 0.785, -17.389], [-8.318, -1.073, -17.39], [-3.689, 1.055, -17.385], [-3.229, 6.141, -17.386], [-7.083, -3.75, -17.386], [-2.454, -1.621, -17.373], [-6.166, 6.409, -17.374], [-5.383, -1.343, -17.373], [-6.626, 1.327, -17.373], [-7.858, 3.997, -17.375], [-9.552, 1.597, -17.374], [-2.285, 0.063, -15.808], [-0.593, 2.474, -15.824], [-3.549, 2.749, -15.824], [-4.792, 5.421, -15.804], [-1.836, 5.172, -15.824], [-6.928, -2.037, -15.807], [-5.696, -4.737, -15.778], [-3.068, 7.831, -15.777], [-5.235, 0.349, -15.78], [-9.38, 3.288, -15.788], [-6.478, 3.0, -15.784], [-8.178, 0.63, -15.785], [-4.0, -2.329, -15.789], [-3.38, 4.434, -14.242], [-2.139, 1.778, -14.246], [-8.487, -2.771, -14.244], [-5.558, -3.043, -14.239], [-4.607, 7.108, -14.238], [-3.84, -0.622, -14.241], [-0.767, 0.801, -14.226], [-4.911, 3.735, -14.222], [-8.326, -1.096, -14.228], [-1.993, 3.464, -14.246], [-3.668, 1.064, -14.186], [-3.233, 6.115, -14.18], [-7.103, -3.738, -14.185], [-7.861, 4.011, -14.198], [-6.612, 1.322, -14.201], [-9.565, 1.584, -14.197], [-6.31, 4.698, -14.145], [-2.909, 9.536, -14.147], [-6.793, -0.366, -14.146], [-5.394, -1.348, -14.107], [-2.453, -1.612, -14.103], [-6.158, 6.402, -14.104], [-7.257, -5.435, -14.099], [-1.686, 6.831, -14.093], [-5.061, 2.044, -14.102], [-8.013, 2.305, -14.05], [-7.873, -4.748, -11.992], [-1.985, 5.971, -11.991], [-4.175, 2.242, -11.991], [-2.019, -1.184, -11.938], [-5.991, -1.17, -11.937], [-6.023, 5.811, -11.935], [-2.0, 3.47, -11.553], [-8.019, 2.31, -11.883], [-4.016, -0.016, -11.039], [-4.016, 6.955, -11.032], [-6.0, -3.484, -11.034], [-2.007, 10.37, -11.024], [-7.975, 0.012, -11.023], [-6.052, 3.5, -11.019], [-2.006, 3.475, -8.84], [-3.999, -0.001, -8.584], [-4.019, 6.937, -8.581], [-6.026, -3.467, -8.58], [-2.015, 10.416, -8.576], [-6.021, 3.483, -8.572], [-8.015, -0.006, -8.575], [-2.001, 1.204, -7.807], [-3.969, 4.604, -7.806], [-8.068, -2.344, -7.806], [-6.009, 1.155, -7.774], [-8.03, 4.635, -7.774], [-2.005, 8.098, -7.774], [-4.011, -2.32, -7.77], [-8.027, -2.317, -5.325], [-2.007, 8.11, -5.325], [-6.02, 1.158, -5.325], [-8.027, 4.634, -5.325], [-2.007, 1.158, -5.325], [-4.013, 4.634, -5.325], [-4.013, -2.317, -5.325], [-6.02, -1.158, -4.506], [-8.027, 2.317, -4.506], [-4.013, 2.317, -4.506], [-6.02, 5.793, -4.506], [-8.027, -4.634, -4.506], [-2.007, 5.793, -4.506], [-2.007, -1.158, -4.506], [-6.02, -1.158, -2.048], [-8.027, 2.317, -2.048], [-4.013, 2.317, -2.048], [-6.02, 5.793, -2.048], [-8.027, -4.634, -2.048], [-2.007, 5.793, -2.048], [-2.007, -1.158, -2.048], [-4.013, 0.0, -1.229], [-6.02, 3.476, -1.229], [-2.007, 3.476, -1.229], [-4.013, 6.951, -1.229], [-6.02, -3.476, -1.229], [-8.027, 0.0, -1.229], [-2.007, 10.427, -1.229], [-4.013, 0.0, 1.229], [-6.02, 3.476, 1.229], [-2.007, 3.476, 1.229], [-4.013, 6.951, 1.229], [-6.02, -3.476, 1.229], [-8.027, 0.0, 1.229], [0.0, 0.0, 1.229], [-2.007, 1.158, 2.048], [-4.013, 4.634, 2.048], [-8.027, -2.317, 2.048], [-2.007, 8.11, 2.048], [-4.013, -2.317, 2.048], [-6.02, 1.158, 2.048], [-8.027, 4.634, 2.048], [-2.007, 1.158, 4.506], [-4.013, 4.634, 4.506], [-8.027, -2.317, 4.506], [-2.007, 8.11, 4.506], [-4.013, -2.317, 4.506], [-6.02, 1.158, 4.506], [-8.027, 4.634, 4.506], [-8.027, -4.634, 5.325], [-2.007, 5.793, 5.325], [-6.02, -1.158, 5.325], [-8.027, 2.317, 5.325], [-2.007, -1.158, 5.325], [-4.013, 2.317, 5.325], [-6.02, 5.793, 5.325], [-2.008, 5.79, 7.773], [-8.037, -4.636, 7.777], [-6.022, 5.8, 7.778], [-8.023, 2.312, 7.778], [-4.019, 2.266, 7.81], [-2.05, -1.134, 7.81], [-5.979, -1.137, 7.81], [-2.006, 10.414, 8.578], [-6.011, 3.481, 8.581], [-6.032, -3.475, 8.582], [-2.021, 3.471, 8.589], [-4.007, 6.959, 8.588], [-8.021, -0.014, 8.586], [-4.014, -0.005, 8.844], [-10.002, 3.442, 11.029], [-6.018, 3.522, 11.033], [-6.073, -3.499, 11.033], [-2.005, 3.48, 11.046], [-4.01, 6.936, 11.043], [-8.045, -0.001, 11.043], [-8.034, 4.628, 11.895], [-4.019, -0.009, 11.563], [-3.999, 4.647, 11.95], [-8.057, -2.316, 11.949], [-2.002, 8.082, 11.949], [-6.17, 1.261, 12.005], [-1.848, 1.224, 12.004], [-4.035, -2.51, 12.003], [-8.039, 4.621, 14.065], [-6.789, 1.934, 14.114], [-0.957, 1.406, 14.117], [-4.332, -3.38, 14.108], [-3.565, 5.062, 14.118], [-8.65, -2.153, 14.122], [-1.867, 7.476, 14.121], [-9.742, 2.228, 14.16], [-5.117, 4.342, 14.164], [-7.252, -3.135, 14.165], [-8.19, 2.916, 14.215], [-6.487, 5.343, 14.214], [-7.432, -4.823, 14.218], [-4.792, 7.763, 14.197], [-2.35, 2.386, 14.201], [-6.942, 0.238, 14.204], [-4.026, -0.013, 14.263], [-5.252, 2.649, 14.242], [-1.107, -0.284, 14.24], [-5.719, -2.405, 14.245], [-2.178, 4.072, 14.258], [-8.487, -0.457, 14.254], [-3.418, 6.77, 14.255], [-5.559, -0.73, 14.261], [-3.879, 1.673, 14.262], [-2.638, -0.983, 14.259], [-7.567, -6.501, 15.802], [-2.017, 5.78, 15.806], [-6.672, 3.638, 15.805], [-5.866, -4.131, 15.802], [-0.784, 3.102, 15.796], [-8.349, 1.237, 15.795], [-4.956, 6.046, 15.794], [-3.734, 3.387, 15.824], [-2.469, 0.702, 15.841], [-5.426, 0.977, 15.842], [-3.233, 8.456, 15.821], [-4.182, -1.721, 15.841], [-7.118, -1.463, 15.824], [-8.193, 2.929, 17.393], [-7.419, -4.828, 17.391], [-6.5, 5.329, 17.392], [-3.565, 5.072, 17.391], [-1.86, 7.468, 17.392], [-8.662, -2.157, 17.391], [-4.796, 7.736, 17.404], [-2.329, 2.396, 17.402], [-6.962, 0.25, 17.404], [-5.267, 2.665, 17.407], [-1.086, -0.281, 17.408], [-5.727, -2.428, 17.408], [-4.027, -0.015, 17.417], [-4.955, 6.046, 18.012], [-4.183, -1.708, 18.031], [-5.879, -4.117, 18.012], [-7.574, -6.518, 18.011], [-3.252, 8.449, 18.022], [-5.417, 0.968, 18.033], [-7.117, -1.444, 18.024], [-0.786, 3.103, 18.015], [-2.482, 0.698, 18.033], [-6.654, 3.641, 18.013], [-8.348, 1.234, 18.013], [-2.021, 5.777, 18.011], [-3.72, 3.377, 18.024], [-6.494, 5.335, 19.62], [-5.723, -2.42, 19.625], [-7.422, -4.826, 19.618], [-1.09, -0.285, 19.624], [-4.795, 7.736, 19.624], [-6.961, 0.253, 19.625], [-8.656, -2.155, 19.618], [-2.326, 2.394, 19.626], [-4.024, -0.015, 19.635], [-8.193, 2.926, 19.62], [-1.861, 7.473, 19.618], [-3.565, 5.068, 19.619], [-5.26, 2.662, 19.624], [-4.334, -3.404, 21.252], [-5.569, -0.73, 21.252], [-7.267, -3.137, 21.254], [-0.936, 1.408, 21.25], [-2.635, -0.998, 21.252], [-6.803, 1.945, 21.25], [-8.501, -0.462, 21.254], [-2.173, 4.084, 21.252], [-3.871, 1.678, 21.25], [-8.038, 4.618, 21.249], [-9.734, 2.211, 21.253], [-3.407, 6.757, 21.25], [-5.106, 4.352, 21.253], [-4.953, 6.043, 21.248], [-4.182, -1.71, 21.252], [-5.879, -4.117, 21.242], [-7.575, -6.523, 21.243], [-3.254, 8.449, 21.249], [-5.416, 0.964, 21.252], [-7.114, -1.443, 21.246], [-0.786, 3.102, 21.246], [-2.483, 0.696, 21.252], [-6.651, 3.638, 21.245], [-8.348, 1.231, 21.248], [-2.02, 5.776, 21.242], [-3.719, 3.37, 21.25], [-6.498, 5.331, 22.893], [-5.726, -2.424, 22.894], [-7.424, -4.828, 22.892], [-1.091, -0.283, 22.894], [-4.798, 7.737, 22.892], [-6.958, 0.251, 22.894], [-8.658, -2.154, 22.889], [-2.33, 2.389, 22.896], [-4.028, -0.016, 22.899], [-8.196, 2.927, 22.892], [-1.866, 7.468, 22.89], [-3.562, 5.067, 22.889], [-5.263, 2.659, 22.895], [-4.953, 6.045, 24.478], [-4.181, -1.707, 24.477], [-5.879, -4.114, 24.478], [-7.577, -6.521, 24.478], [-3.256, 8.452, 24.477], [-5.416, 0.966, 24.481], [-7.114, -1.44, 24.48], [-0.786, 3.103, 24.478], [-2.484, 0.698, 24.478], [-6.65, 3.639, 24.481], [-8.349, 1.233, 24.479], [-2.022, 5.777, 24.481], [-3.719, 3.371, 24.48], [-6.496, 5.332, 25.103], [-5.726, -2.422, 25.102], [-7.424, -4.829, 25.102], [-1.095, -0.285, 25.104], [-4.798, 7.737, 25.103], [-6.961, 0.251, 25.101], [-8.659, -2.155, 25.1], [-2.329, 2.39, 25.103], [-4.027, -0.016, 25.104], [-8.195, 2.924, 25.101], [-1.866, 7.47, 25.1], [-3.564, 5.064, 25.101], [-5.261, 2.658, 25.099], [-4.953, 6.046, 26.685], [-4.185, -1.708, 26.687], [-5.879, -4.115, 26.688], [-7.576, -6.518, 26.686], [-3.254, 8.451, 26.681], [-5.417, 0.967, 26.691], [-7.113, -1.442, 26.689], [-0.785, 3.105, 26.688], [-2.484, 0.698, 26.689], [-6.651, 3.638, 26.691], [-8.351, 1.233, 26.687], [-2.019, 5.776, 26.685], [-3.721, 3.369, 26.691], [-6.497, 5.334, 28.334], [-5.727, -2.42, 28.338], [-7.423, -4.826, 28.338], [-1.094, -0.281, 28.328], [-4.799, 7.74, 28.328], [-6.962, 0.253, 28.333], [-8.658, -2.154, 28.335], [-2.33, 2.392, 28.332], [-4.028, -0.014, 28.332], [-8.195, 2.927, 28.334], [-1.867, 7.471, 28.329], [-3.564, 5.065, 28.33], [-5.262, 2.659, 28.338], [-4.34, -3.4, 28.331], [-5.575, -0.727, 28.328], [-7.271, -3.134, 28.331], [-0.942, 1.412, 28.328], [-2.641, -0.994, 28.328], [-6.808, 1.946, 28.327], [-8.506, -0.461, 28.33], [-2.176, 4.083, 28.328], [-3.876, 1.678, 28.331], [-8.042, 4.621, 28.327], [-9.74, 2.214, 28.328], [-3.412, 6.758, 28.33], [-5.11, 4.352, 28.329], [-4.956, 6.041, 29.953], [-4.186, -1.707, 29.956], [-5.88, -4.117, 29.961], [-7.579, -6.523, 29.955], [-3.258, 8.451, 29.944], [-5.422, 0.962, 29.962], [-7.116, -1.442, 29.96], [-0.788, 3.1, 29.96], [-2.488, 0.7, 29.956], [-6.653, 3.639, 29.962], [-8.348, 1.231, 29.954], [-2.023, 5.773, 29.955], [-3.718, 3.367, 29.96], [-6.497, 5.332, 31.564], [-5.728, -2.424, 31.568], [-7.423, -4.826, 31.567], [-1.093, -0.283, 31.548], [-4.8, 7.737, 31.546], [-6.961, 0.25, 31.566], [-8.655, -2.157, 31.566], [-2.327, 2.389, 31.566], [-4.031, -0.014, 31.556], [-8.192, 2.928, 31.555], [-1.866, 7.468, 31.546], [-3.562, 5.059, 31.554], [-5.262, 2.658, 31.568]]}}, {"contact_face": "(0001)", "contact_strains_percent": [1.8, 1.8], "area_angstrom2": 97.6, "formula": "B120Ge109W55", "electron_barrier_eV": 0.71, "hole_barrier_eV": -0.06, "interface_energy_J_per_m2": 1.62, "k_mesh": [4, 4, 1], "largest_force_eV_per_angstrom": 0.045, "relaxation_settled": true, "thickest_mixed_layer_angstrom": 0.0, "contact_atoms": 175, "contact_atoms_over_3.6_angstrom_from_the_semiconductors": 122, "structure_from_the_learned_potential": {"lattice_angstrom": [[-2.007, 10.427, 0.0], [-8.027, -6.951, 0.0], [-3.159, -4.625, 42.334]], "species": ["W", "W", "W", "W", "W", "W", "W", "W", "W", "W", "W", "W", "B", "B", "B", "B", "B", "B", "B", "B", "B", "B", "B", "B", "B", "B", "B", "B", "B", "B", "B", "B", "B", "B", "B", "B", "W", "W", "W", "W", "W", "W", "W", "Ge", "Ge", "Ge", "Ge", "Ge", "Ge", "Ge", "Ge", "Ge", "Ge", "Ge", "Ge", "Ge", "Ge", "Ge", "Ge", "Ge", "Ge", "Ge", "Ge", "Ge", "Ge", "Ge", "Ge", "Ge", "Ge", "Ge", "Ge", "Ge", "Ge", "Ge", "Ge", "Ge", "Ge", "Ge", "Ge", "Ge", "Ge", "Ge", "Ge", "Ge", "Ge", "Ge", "Ge", "Ge", "Ge", "Ge", "Ge", "Ge", "Ge", "Ge", "Ge", "Ge", "Ge", "Ge", "Ge", "Ge", "Ge", "Ge", "Ge", "Ge", "Ge", "Ge", "Ge", "Ge", "Ge", "Ge", "Ge", "Ge", "Ge", "Ge", "Ge", "Ge", "Ge", "Ge", "Ge", "Ge", "Ge", "Ge", "Ge", "Ge", "Ge", "Ge", "Ge", "Ge", "Ge", "Ge", "Ge", "Ge", "Ge", "Ge", "Ge", "Ge", "Ge", "Ge", "Ge", "Ge", "Ge", "Ge", "Ge", "Ge", "Ge", "Ge", "Ge", "Ge", "Ge", "Ge", "Ge", "Ge", "B", "B", "B", "B", "B", "B", "B", "B", "B", "B", "B", "B", "B", "B", "B", "B", "B", "B", "B", "B", "B", "B", "B", "B", "W", "W", "W", "W", "W", "W", "W", "W", "W", "W", "W", "W", "B", "B", "B", "B", "B", "B", "B", "B", "B", "B", "B", "B", "B", "B", "B", "B", "B", "B", "B", "B", "B", "B", "B", "B", "W", "W", "W", "W", "W", "W", "W", "W", "W", "W", "W", "W", "B", "B", "B", "B", "B", "B", "B", "B", "B", "B", "B", "B", "B", "B", "B", "B", "B", "B", "B", "B", "B", "B", "B", "B", "W", "W", "W", "W", "W", "W", "W", "W", "W", "W", "W", "W", "B", "B", "B", "B", "B", "B", "B", "B", "B", "B", "B", "B", "B", "B", "B", "B", "B", "B", "B", "B", "B", "B", "B", "B"], "cartesian_positions_angstrom": [[-4.538, -2.907, -15.87], [-7.548, -3.486, -15.874], [-6.56, -0.589, -15.87], [-0.515, 0.571, -15.867], [-5.562, 2.303, -15.864], [-4.563, 5.199, -15.858], [-3.534, 0.002, -15.855], [-3.539, 8.093, -15.854], [-1.563, 5.794, -15.855], [-8.564, 1.725, -15.847], [-7.554, 4.62, -15.843], [-2.551, 2.896, -15.843], [-7.912, -1.74, -14.344], [-6.195, -2.316, -14.317], [-4.836, -1.131, -14.312], [-5.198, 0.55, -14.297], [-1.857, -0.594, -14.296], [-0.879, 2.324, -14.289], [-4.859, 6.954, -14.27], [-5.853, -4.096, -14.27], [-2.23, 1.171, -14.26], [-3.15, -1.714, -14.256], [-4.208, 3.444, -14.258], [-2.9, 4.595, -14.256], [-2.185, 9.247, -14.251], [-3.86, 1.714, -14.251], [-8.266, 0.034, -14.248], [-6.932, 1.162, -14.239], [-5.944, 4.033, -14.246], [-7.163, -5.253, -14.244], [-8.88, 3.442, -14.242], [-3.223, 6.398, -14.238], [-1.896, 7.552, -14.226], [-1.24, 4.023, -14.229], [-6.232, 5.762, -14.207], [-7.252, 2.881, -14.215], [-0.584, 0.583, -12.866], [-5.532, 2.262, -12.868], [-4.49, -2.801, -12.855], [-7.503, -3.483, -12.851], [-6.588, -0.599, -12.82], [-1.552, 5.773, -12.803], [-4.561, 5.158, -12.78], [-2.318, -1.233, -11.995], [-2.956, 1.573, -12.009], [-8.227, 0.672, -11.19], [-2.735, 3.982, -11.183], [-3.65, 6.915, -11.156], [-4.643, -0.273, -11.147], [-8.919, 3.112, -11.1], [-5.528, -4.215, -10.99], [-6.4, 3.872, -10.975], [-7.96, -1.94, -10.791], [-8.194, -4.856, -10.73], [-2.017, 3.488, -8.765], [-9.902, 3.48, -8.723], [-8.031, 0.105, -8.698], [-4.088, -0.047, -8.693], [-3.932, 6.956, -8.657], [-5.945, -3.542, -8.622], [-5.995, 3.54, -8.573], [-7.995, -2.277, -7.919], [-1.998, 1.122, -7.899], [-3.969, -2.346, -7.808], [-6.012, 1.202, -7.798], [-3.976, 4.66, -7.773], [-1.991, 8.151, -7.76], [-8.0, 4.628, -7.697], [-8.027, -2.317, -5.325], [-2.007, 8.11, -5.325], [-6.02, 1.158, -5.325], [-8.027, 4.634, -5.325], [-2.007, 1.158, -5.325], [-4.013, 4.634, -5.325], [-4.013, -2.317, -5.325], [-6.02, -1.158, -4.506], [-8.027, 2.317, -4.506], [-4.013, 2.317, -4.506], [-6.02, 5.793, -4.506], [-8.027, -4.634, -4.506], [-2.007, 5.793, -4.506], [-2.007, -1.158, -4.506], [-6.02, -1.158, -2.048], [-8.027, 2.317, -2.048], [-4.013, 2.317, -2.048], [-6.02, 5.793, -2.048], [-8.027, -4.634, -2.048], [-2.007, 5.793, -2.048], [-2.007, -1.158, -2.048], [-4.013, 0.0, -1.229], [-6.02, 3.476, -1.229], [-2.007, 3.476, -1.229], [-4.013, 6.951, -1.229], [-6.02, -3.476, -1.229], [-8.027, 0.0, -1.229], [-2.007, 10.427, -1.229], [-4.013, 0.0, 1.229], [-6.02, 3.476, 1.229], [-2.007, 3.476, 1.229], [-4.013, 6.951, 1.229], [-6.02, -3.476, 1.229], [-8.027, 0.0, 1.229], [0.0, 0.0, 1.229], [-2.007, 1.158, 2.048], [-4.013, 4.634, 2.048], [-8.027, -2.317, 2.048], [-2.007, 8.11, 2.048], [-4.013, -2.317, 2.048], [-6.02, 1.158, 2.048], [-8.027, 4.634, 2.048], [-2.007, 1.158, 4.506], [-4.013, 4.634, 4.506], [-8.027, -2.317, 4.506], [-2.007, 8.11, 4.506], [-4.013, -2.317, 4.506], [-6.02, 1.158, 4.506], [-8.027, 4.634, 4.506], [-8.027, -4.634, 5.325], [-2.007, 5.793, 5.325], [-6.02, -1.158, 5.325], [-8.027, 2.317, 5.325], [-2.007, -1.158, 5.325], [-4.013, 2.317, 5.325], [-6.02, 5.793, 5.325], [-8.035, 2.32, 7.775], [-6.023, -1.168, 7.781], [-6.019, 5.804, 7.782], [-2.024, -1.153, 7.782], [-2.015, 5.701, 7.802], [-3.936, 2.367, 7.803], [-8.114, -4.584, 7.803], [-6.006, 3.473, 8.566], [-8.049, -0.014, 8.566], [-0.015, 0.024, 8.572], [-3.99, 6.954, 8.597], [-4.036, 0.028, 8.595], [-6.042, -3.499, 8.6], [-2.013, 3.479, 8.95], [-6.046, 3.493, 11.008], [-8.022, 0.013, 11.008], [-2.023, 10.417, 11.016], [-3.981, 7.04, 11.053], [-4.122, -0.004, 11.05], [-5.976, -3.548, 11.056], [-4.021, -2.313, 11.932], [-1.95, 8.15, 11.957], [-6.097, 1.208, 11.955], [-8.042, 4.564, 11.96], [-2.015, 3.483, 12.012], [-4.193, 4.814, 12.046], [-2.095, 0.931, 12.048], [-7.797, -2.248, 12.051], [-9.38, 1.156, 14.07], [-8.37, 4.063, 14.072], [-6.355, 1.736, 14.069], [-4.023, -2.316, 14.092], [-1.346, 0.03, 14.132], [-5.334, 4.622, 14.128], [-7.393, -1.173, 14.126], [-7.058, -2.914, 14.169], [-3.996, 5.782, 14.166], [-3.021, 0.612, 14.167], [-6.028, -0.019, 14.174], [-7.017, 5.226, 14.174], [-3.037, 8.7, 14.176], [-8.036, 2.318, 14.204], [-8.052, -5.765, 14.232], [-9.055, -0.605, 14.233], [-4.995, 2.898, 14.233], [-2.016, 3.478, 14.246], [-4.365, -0.557, 14.264], [-4.335, 7.527, 14.266], [-5.377, -3.492, 14.265], [-2.331, 5.216, 14.291], [-3.365, 2.334, 14.292], [-8.378, -4.072, 14.293], [-5.713, -1.749, 15.759], [-5.675, 6.368, 15.759], [-2.689, -1.133, 15.759], [-9.705, 2.896, 15.762], [-7.7, 0.585, 15.761], [-6.702, 3.479, 15.761], [-2.658, 6.985, 15.791], [-6.685, -4.669, 15.793], [-4.732, 1.168, 15.791], [-3.697, 4.076, 15.81], [-8.687, -2.317, 15.811], [-1.692, 1.727, 15.81], [-4.023, -2.316, 17.309], [-8.036, 2.318, 17.319], [-7.025, 5.205, 17.33], [-6.042, -0.002, 17.33], [-3.015, 8.701, 17.33], [-4.019, 5.806, 17.34], [-7.025, -2.906, 17.341], [-3.033, 0.578, 17.34], [-9.031, -0.569, 17.348], [-5.04, 2.899, 17.348], [-8.031, -5.805, 17.348], [-2.016, 3.476, 17.361], [-5.696, -1.742, 17.976], [-6.703, 3.474, 17.978], [-7.703, 0.583, 17.978], [-8.702, -2.317, 18.003], [-1.687, 1.733, 18.002], [-6.693, -4.643, 17.991], [-9.708, 2.894, 17.978], [-2.683, 6.962, 17.99], [-3.693, 4.06, 18.002], [-4.705, 1.157, 17.99], [-2.691, -1.158, 17.975], [-5.694, 6.376, 17.976], [-7.029, -2.898, 19.564], [-8.038, 2.318, 19.556], [-9.038, -0.574, 19.566], [-2.018, 3.477, 19.574], [-3.027, 0.576, 19.563], [-8.035, -5.796, 19.565], [-3.022, 8.693, 19.558], [-4.026, 5.8, 19.564], [-5.034, 2.898, 19.566], [-6.035, -0.002, 19.558], [-4.025, -2.316, 19.55], [-7.031, 5.213, 19.559], [-7.369, -1.158, 21.124], [-8.37, 4.056, 21.122], [-9.376, 1.162, 21.121], [-2.352, 5.217, 21.125], [-3.358, 2.318, 21.124], [-8.37, -4.054, 21.125], [-1.35, 0.001, 21.122], [-4.36, 7.534, 21.121], [-5.361, 4.637, 21.125], [-6.368, 1.739, 21.122], [-4.362, -0.579, 21.12], [-5.36, -3.475, 21.122], [-5.697, -1.736, 21.121], [-6.7, 3.478, 21.124], [-7.704, 0.582, 21.122], [-8.705, -2.315, 21.127], [-1.684, 1.739, 21.124], [-6.697, -4.633, 21.124], [-9.71, 2.898, 21.121], [-2.687, 6.955, 21.124], [-3.691, 4.058, 21.128], [-4.697, 1.16, 21.123], [-2.689, -1.157, 21.119], [-5.696, 6.376, 21.122], [-7.034, -2.895, 22.69], [-8.04, 2.317, 22.687], [-9.043, -0.578, 22.69], [-2.019, 3.476, 22.69], [-3.025, 0.58, 22.685], [-8.038, -5.793, 22.687], [-3.022, 8.691, 22.685], [-4.025, 5.795, 22.691], [-5.03, 2.896, 22.691], [-6.035, 0.002, 22.69], [-4.025, -2.314, 22.686], [-7.032, 5.215, 22.69], [-5.701, -1.734, 24.268], [-6.702, 3.474, 24.264], [-7.712, 0.578, 24.251], [-8.71, -2.319, 24.248], [-1.688, 1.736, 24.247], [-6.7, -4.632, 24.263], [-9.713, 2.896, 24.248], [-2.689, 6.951, 24.268], [-3.692, 4.053, 24.267], [-4.7, 1.159, 24.251], [-2.69, -1.156, 24.245], [-5.696, 6.375, 24.245], [-7.047, -2.893, 24.915], [-8.05, 2.308, 24.917], [-9.038, -0.591, 24.92], [-2.014, 3.475, 24.918], [-3.033, 0.577, 24.916], [-8.042, -5.802, 24.914], [-3.02, 8.695, 24.917], [-4.033, 5.793, 24.917], [-5.027, 2.885, 24.917], [-6.043, 0.011, 24.919], [-4.016, -2.316, 24.911], [-7.023, 5.218, 24.913]]}, "structure_relaxed_in_r2scan": {"lattice_angstrom": [[-2.007, 10.427, 0.0], [-8.027, -6.951, 0.0], [-3.164, -4.628, 42.298]], "species": ["W", "W", "W", "W", "W", "W", "W", "W", "W", "W", "W", "W", "B", "B", "B", "B", "B", "B", "B", "B", "B", "B", "B", "B", "B", "B", "B", "B", "B", "B", "B", "B", "B", "B", "B", "B", "W", "W", "W", "W", "W", "W", "W", "Ge", "Ge", "Ge", "Ge", "Ge", "Ge", "Ge", "Ge", "Ge", "Ge", "Ge", "Ge", "Ge", "Ge", "Ge", "Ge", "Ge", "Ge", "Ge", "Ge", "Ge", "Ge", "Ge", "Ge", "Ge", "Ge", "Ge", "Ge", "Ge", "Ge", "Ge", "Ge", "Ge", "Ge", "Ge", "Ge", "Ge", "Ge", "Ge", "Ge", "Ge", "Ge", "Ge", "Ge", "Ge", "Ge", "Ge", "Ge", "Ge", "Ge", "Ge", "Ge", "Ge", "Ge", "Ge", "Ge", "Ge", "Ge", "Ge", "Ge", "Ge", "Ge", "Ge", "Ge", "Ge", "Ge", "Ge", "Ge", "Ge", "Ge", "Ge", "Ge", "Ge", "Ge", "Ge", "Ge", "Ge", "Ge", "Ge", "Ge", "Ge", "Ge", "Ge", "Ge", "Ge", "Ge", "Ge", "Ge", "Ge", "Ge", "Ge", "Ge", "Ge", "Ge", "Ge", "Ge", "Ge", "Ge", "Ge", "Ge", "Ge", "Ge", "Ge", "Ge", "Ge", "Ge", "Ge", "Ge", "Ge", "B", "B", "B", "B", "B", "B", "B", "B", "B", "B", "B", "B", "B", "B", "B", "B", "B", "B", "B", "B", "B", "B", "B", "B", "W", "W", "W", "W", "W", "W", "W", "W", "W", "W", "W", "W", "B", "B", "B", "B", "B", "B", "B", "B", "B", "B", "B", "B", "B", "B", "B", "B", "B", "B", "B", "B", "B", "B", "B", "B", "W", "W", "W", "W", "W", "W", "W", "W", "W", "W", "W", "W", "B", "B", "B", "B", "B", "B", "B", "B", "B", "B", "B", "B", "B", "B", "B", "B", "B", "B", "B", "B", "B", "B", "B", "B", "W", "W", "W", "W", "W", "W", "W", "W", "W", "W", "W", "W", "B", "B", "B", "B", "B", "B", "B", "B", "B", "B", "B", "B", "B", "B", "B", "B", "B", "B", "B", "B", "B", "B", "B", "B"], "cartesian_positions_angstrom": [[-4.55, -2.911, -15.864], [-7.552, -3.478, -15.854], [-6.545, -0.594, -15.853], [-0.494, 0.568, -15.85], [-5.536, 2.291, -15.853], [-4.553, 5.206, -15.849], [-3.549, 0.007, -15.809], [-3.529, 8.082, -15.818], [-1.561, 5.816, -15.839], [-8.566, 1.714, -15.805], [-7.563, 4.634, -15.806], [-2.553, 2.905, -15.793], [-7.908, -1.74, -14.322], [-6.198, -2.321, -14.286], [-4.847, -1.13, -14.283], [-5.205, 0.569, -14.241], [-1.866, -0.596, -14.266], [-0.865, 2.317, -14.278], [-4.864, 6.946, -14.263], [-5.862, -4.101, -14.271], [-2.24, 1.17, -14.22], [-3.163, -1.707, -14.208], [-4.211, 3.444, -14.247], [-2.899, 4.6, -14.241], [-2.182, 9.249, -14.239], [-3.858, 1.713, -14.195], [-8.266, 0.038, -14.222], [-6.93, 1.172, -14.215], [-5.942, 4.049, -14.25], [-7.163, -5.264, -14.221], [-8.877, 3.445, -14.236], [-3.218, 6.388, -14.21], [-1.893, 7.544, -14.215], [-1.243, 4.017, -14.217], [-6.238, 5.77, -14.206], [-7.252, 2.895, -14.223], [-0.559, 0.578, -12.881], [-5.564, 2.332, -12.893], [-4.513, -2.844, -12.878], [-7.505, -3.502, -12.848], [-6.592, -0.584, -12.808], [-1.55, 5.753, -12.813], [-4.579, 5.154, -12.774], [-2.308, -1.245, -12.011], [-2.938, 1.56, -12.0], [-8.334, 0.612, -11.119], [-2.791, 4.01, -11.166], [-3.65, 6.918, -11.134], [-4.62, -0.244, -11.153], [-8.959, 3.059, -11.07], [-5.536, -4.165, -10.942], [-6.466, 3.896, -10.958], [-7.86, -1.923, -10.83], [-8.234, -4.862, -10.738], [-2.027, 3.487, -8.75], [-9.9, 3.504, -8.702], [-8.049, 0.097, -8.652], [-4.078, -0.028, -8.695], [-3.949, 6.981, -8.644], [-5.956, -3.537, -8.575], [-6.005, 3.545, -8.575], [-8.009, -2.285, -7.886], [-1.995, 1.129, -7.9], [-3.98, -2.318, -7.807], [-6.016, 1.202, -7.803], [-3.982, 4.669, -7.777], [-1.996, 8.158, -7.752], [-7.992, 4.627, -7.686], [-8.027, -2.317, -5.325], [-2.007, 8.11, -5.325], [-6.02, 1.158, -5.325], [-8.027, 4.634, -5.325], [-2.007, 1.158, -5.325], [-4.013, 4.634, -5.325], [-4.013, -2.317, -5.325], [-6.02, -1.158, -4.506], [-8.027, 2.317, -4.506], [-4.013, 2.317, -4.506], [-6.02, 5.793, -4.506], [-8.027, -4.634, -4.506], [-2.007, 5.793, -4.506], [-2.007, -1.158, -4.506], [-6.02, -1.158, -2.048], [-8.027, 2.317, -2.048], [-4.013, 2.317, -2.048], [-6.02, 5.793, -2.048], [-8.027, -4.634, -2.048], [-2.007, 5.793, -2.048], [-2.007, -1.158, -2.048], [-4.013, 0.0, -1.229], [-6.02, 3.476, -1.229], [-2.007, 3.476, -1.229], [-4.013, 6.951, -1.229], [-6.02, -3.476, -1.229], [-8.027, 0.0, -1.229], [-2.007, 10.427, -1.229], [-4.013, 0.0, 1.229], [-6.02, 3.476, 1.229], [-2.007, 3.476, 1.229], [-4.013, 6.951, 1.229], [-6.02, -3.476, 1.229], [-8.027, 0.0, 1.229], [0.0, 0.0, 1.229], [-2.007, 1.158, 2.048], [-4.013, 4.634, 2.048], [-8.027, -2.317, 2.048], [-2.007, 8.11, 2.048], [-4.013, -2.317, 2.048], [-6.02, 1.158, 2.048], [-8.027, 4.634, 2.048], [-2.007, 1.158, 4.506], [-4.013, 4.634, 4.506], [-8.027, -2.317, 4.506], [-2.007, 8.11, 4.506], [-4.013, -2.317, 4.506], [-6.02, 1.158, 4.506], [-8.027, 4.634, 4.506], [-8.027, -4.634, 5.325], [-2.007, 5.793, 5.325], [-6.02, -1.158, 5.325], [-8.027, 2.317, 5.325], [-2.007, -1.158, 5.325], [-4.013, 2.317, 5.325], [-6.02, 5.793, 5.325], [-8.029, 2.321, 7.77], [-6.021, -1.168, 7.78], [-6.014, 5.803, 7.78], [-2.022, -1.15, 7.779], [-2.004, 5.756, 7.807], [-3.984, 2.344, 7.808], [-8.068, -4.616, 7.808], [-6.021, 3.481, 8.582], [-8.024, 0.002, 8.579], [-0.003, -0.001, 8.579], [-3.995, 6.963, 8.591], [-4.033, 0.014, 8.597], [-6.024, -3.496, 8.595], [-2.007, 3.476, 8.81], [-6.04, 3.513, 11.034], [-7.992, 0.012, 11.028], [-2.015, 10.398, 11.031], [-3.994, 7.025, 11.047], [-4.082, -0.009, 11.057], [-5.979, -3.52, 11.052], [-4.016, -2.315, 11.926], [-1.952, 8.124, 11.952], [-6.057, 1.209, 11.951], [-8.042, 4.591, 11.954], [-2.004, 3.481, 11.463], [-4.119, 4.782, 12.015], [-2.063, 0.99, 12.023], [-7.851, -2.276, 12.017], [-9.377, 1.154, 14.1], [-8.382, 4.058, 14.106], [-6.365, 1.743, 14.106], [-4.029, -2.316, 14.091], [-1.349, 0.034, 14.17], [-5.342, 4.616, 14.174], [-7.402, -1.168, 14.166], [-7.072, -2.909, 14.155], [-4.0, 5.77, 14.145], [-3.02, 0.617, 14.162], [-6.03, -0.004, 14.175], [-7.034, 5.219, 14.171], [-3.031, 8.691, 14.174], [-8.042, 2.317, 14.216], [-8.056, -5.769, 14.246], [-9.054, -0.602, 14.247], [-5.007, 2.899, 14.245], [-2.022, 3.477, 14.28], [-4.369, -0.55, 14.269], [-4.339, 7.524, 14.258], [-5.384, -3.492, 14.264], [-2.335, 5.199, 14.264], [-3.356, 2.344, 14.266], [-8.399, -4.063, 14.261], [-5.713, -1.755, 15.743], [-5.682, 6.374, 15.736], [-2.698, -1.147, 15.739], [-9.707, 2.887, 15.748], [-7.698, 0.594, 15.753], [-6.721, 3.482, 15.75], [-2.666, 6.963, 15.767], [-6.71, -4.658, 15.77], [-4.718, 1.178, 15.772], [-3.699, 4.067, 15.804], [-8.698, -2.317, 15.804], [-1.695, 1.733, 15.803], [-4.03, -2.319, 17.3], [-8.041, 2.317, 17.316], [-7.035, 5.207, 17.319], [-6.044, 0.002, 17.316], [-3.021, 8.696, 17.314], [-4.029, 5.798, 17.326], [-7.034, -2.896, 17.325], [-3.03, 0.577, 17.325], [-9.043, -0.572, 17.334], [-5.038, 2.894, 17.334], [-8.036, -5.795, 17.334], [-2.021, 3.478, 17.356], [-5.698, -1.739, 17.951], [-6.708, 3.475, 17.953], [-7.707, 0.583, 17.952], [-8.706, -2.311, 17.987], [-1.687, 1.734, 17.986], [-6.697, -4.636, 17.968], [-9.714, 2.894, 17.952], [-2.69, 6.959, 17.964], [-3.699, 4.059, 17.985], [-4.704, 1.156, 17.968], [-2.695, -1.157, 17.949], [-5.699, 6.376, 17.95], [-7.033, -2.898, 19.554], [-8.04, 2.317, 19.548], [-9.046, -0.575, 19.553], [-2.023, 3.48, 19.56], [-3.027, 0.574, 19.547], [-8.033, -5.794, 19.554], [-3.025, 8.69, 19.542], [-4.024, 5.799, 19.55], [-5.035, 2.896, 19.554], [-6.026, 0.001, 19.547], [-4.029, -2.322, 19.533], [-7.038, 5.215, 19.543], [-7.369, -1.159, 21.114], [-8.369, 4.055, 21.118], [-9.377, 1.16, 21.113], [-2.355, 5.218, 21.126], [-3.358, 2.316, 21.119], [-8.372, -4.056, 21.117], [-1.35, -0.001, 21.108], [-4.362, 7.533, 21.109], [-5.366, 4.636, 21.113], [-6.368, 1.737, 21.113], [-4.363, -0.582, 21.114], [-5.365, -3.476, 21.119], [-5.696, -1.739, 21.108], [-6.7, 3.474, 21.106], [-7.702, 0.579, 21.101], [-8.705, -2.314, 21.121], [-1.681, 1.734, 21.107], [-6.697, -4.635, 21.113], [-9.709, 2.895, 21.108], [-2.689, 6.953, 21.107], [-3.694, 4.056, 21.116], [-4.694, 1.158, 21.117], [-2.688, -1.159, 21.104], [-5.697, 6.371, 21.117], [-7.033, -2.897, 22.682], [-8.032, 2.313, 22.672], [-9.046, -0.57, 22.683], [-2.019, 3.475, 22.678], [-3.02, 0.578, 22.672], [-8.035, -5.79, 22.677], [-3.029, 8.684, 22.668], [-4.024, 5.79, 22.683], [-5.034, 2.898, 22.684], [-6.036, -0.004, 22.681], [-4.025, -2.319, 22.676], [-7.036, 5.209, 22.685], [-5.7, -1.736, 24.265], [-6.706, 3.473, 24.267], [-7.708, 0.577, 24.25], [-8.713, -2.316, 24.254], [-1.688, 1.733, 24.244], [-6.702, -4.633, 24.263], [-9.716, 2.898, 24.243], [-2.689, 6.952, 24.263], [-3.693, 4.053, 24.268], [-4.699, 1.159, 24.249], [-2.69, -1.155, 24.242], [-5.702, 6.369, 24.257], [-7.057, -2.893, 24.91], [-8.061, 2.311, 24.899], [-9.032, -0.584, 24.899], [-2.007, 3.478, 24.9], [-3.03, 0.582, 24.896], [-8.048, -5.808, 24.901], [-3.018, 8.706, 24.901], [-4.037, 5.795, 24.899], [-5.025, 2.88, 24.902], [-6.04, 0.018, 24.904], [-4.016, -2.316, 24.893], [-7.028, 5.222, 24.909]]}}], "notes_on_the_results": {"notes": ["at hole barriers under 0.02 eV the Fermi level is inside r²SCAN's own valence band, whose holes may hold the barrier up", "the search could add or remove atoms at the chemical potentials given, as if from a reservoir, and the interface energy includes what that gained; had the two crystals been their only source, with pure elements left over, the same cells would give 1.88 J/m², or less if those elements reacted in turn"]}, "run_times": ["structure search with the learned potential PET-MAD, 3 runs (207 to 372 atoms): 1,582 to 3,435 s each on 16 vCPUs (AMD EPYC).", "r²SCAN relaxation in our DFT code (207 atoms): 328 s on 16 vCPUs (AMD EPYC).", "r²SCAN single point in our DFT code (207 atoms): 295 s on 60 vCPUs (AMD EPYC).", "r²SCAN relaxation in our DFT code, 2 runs (284 to 372 atoms): 718 to 1,205 s each on 60 vCPUs (Intel Xeon).", "r²SCAN single point in our DFT code, 2 runs (284 to 372 atoms): 408 to 882 s each on 60 vCPUs (AMD EPYC, Intel Xeon)."]}